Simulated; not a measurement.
{"material": "Cu(111) on VB(101) (CrB structure)", "family": "metal films on borides", "design": {"metal": "Cu(111)", "substrate": "VB(101)"}, "interface": "Cu(111) on VB(101) (CrB structure)", "metal_structure": "fcc", "model": "A clean film on a clean face, at 0 K. It is strained to a common cell with at least six of its atoms to a layer, and never to a smaller one or a multiple of that, even where the two lattices match, so it usually meets the face at many different sites. The work of adhesion is the work to part them, or twice the metal's surface energy if that is less. The contact angle follows from it by the Young–Dupré equation.", "method": "r²SCAN+rVV10 with PAW at 450 eV, in the DFT code. The learned potential PET-MAD searched for the face's reconstruction and the film's placing, and DFT relaxed the lowest that it found, with the ceramic's lower half held and the film's outer layers rigid. There is no dipole correction. Each material's crystal and surface energy, and an insulator's band edges, were calculated once beforehand, and aren't among this design's timed runs.", "check_against_measurements": {"summary": "The work of adhesion was compared with published wetting, mostly read at second hand (Samsonov 1973, Passerone 2006 and 2007, and others). Nearly all is of liquid drops, whose works were divided by 0.78, the median ratio of the liquids' measured tensions to the calculated surface energies. On 18 pairs, changes were 1.21 J/m² off, against 1.36 for predicting none. All 18 were calculated to wet fully, though 13 were measured at over 90°, perhaps on oxidised faces. Each value is then twice the metal's surface energy, whatever the substrate. With one disputed pair, Cu on TiB₂, the method is no better than predicting no change. The height is unchecked. Those pairs are all on TiB₂, ZrB₂ and HfB₂, so the other borides are unchecked, as are films of Sb, Bi and compounds.", "properties": {"work of adhesion": {"bar": "missed, with an error in a change of 1.21 J/m² where at most 0.45 was allowed, and 55% of signs right where 80% were needed", "least_change_taken_as_resolved": "1.3 J/m²"}}}, "work_of_adhesion_J_per_m2": 3.68, "work_to_part_J_per_m2": 3.68, "work_to_part_before_sides_relax_J_per_m2": 4.44, "work_to_part_by_PET_MAD_J_per_m2": 3.29, "given_back_as_sides_relax_J_per_m2": {"film": 0.66, "ceramic": 0.11}, "contact_angle_degrees": 11, "metal_surface_energy_J_per_m2": 1.85, "ceramic_surface_energy_mean_of_both_faces_J_per_m2": 3.91, "first_layer_above_highest_ceramic_atom_angstrom": 1.54, "first_layer_to_nearest_ceramic_atom": {"Cu–V": {"least_angstrom": 2.49, "mean_angstrom": 2.54, "film_atoms": 6, "film_atoms_near_the_least": 6, "near_means_within_angstrom": 0.35}, "Cu–B": {"least_angstrom": 2.14, "mean_angstrom": 2.18, "film_atoms": 6, "film_atoms_near_the_least": 6, "near_means_within_angstrom": 0.35}}, "in_the_top_angstrom_of_a_cell_of_the_bare_face": "4 B and 2 V", "area_angstrom2": 33.8, "film_principal_strains": [0.0582, -0.0305], "angle_as_laid_between_film_shortest_in_plane_bond_and_face_shortest_repeat_degrees": 32.2, "k_mesh": [6, 3, 1], "crystals": ["VB is indexed in Cmcm, with a = 3.025 Å, b = 7.993 Å, c = 2.954 Å, as DFT relaxed it. It started from the Crystallography Open Database's entry 2107291, which PET-MAD relaxed first."], "structure_relaxed_by_PET_MAD": {"cell_angstrom": [[4.228, 0.0, 0.0], [0.0, 7.993, 0.0], [0.0, 0.0, 26.259]], "elements": ["V", "V", "B", "B", "V", "V", "B", "B", "V", "V", "B", "B", "V", "V", "B", "B", "V", "B", "V", "B", "V", "V", "B", "B", "V", "V", "B", "B", "V", "V", "B", "B", "Cu", "Cu", "Cu", "Cu", "Cu", "Cu", "Cu", "Cu", "Cu", "Cu", "Cu", "Cu", "Cu", "Cu", "Cu", "Cu", "Cu", "Cu", "Cu", "Cu", "Cu", "Cu", "Cu", "Cu"], "positions_angstrom": [[0.553, 5.207, 5.536], [2.667, 6.782, 5.536], [0.595, 7.44, 5.5], [2.708, 4.549, 5.5], [1.637, 1.156, 6.544], [3.752, 2.84, 6.545], [1.644, 3.463, 6.384], [3.758, 0.533, 6.384], [2.731, 5.187, 7.592], [0.617, 6.803, 7.592], [2.738, 7.508, 7.57], [0.624, 4.482, 7.57], [3.812, 1.181, 8.627], [1.698, 2.816, 8.627], [3.812, 3.495, 8.627], [1.698, 0.502, 8.627], [0.668, 5.184, 9.715], [0.672, 7.48, 9.71], [2.782, 6.806, 9.716], [2.785, 4.511, 9.709], [1.753, 1.173, 10.752], [3.867, 2.824, 10.752], [1.749, 3.509, 10.741], [3.863, 0.489, 10.742], [2.821, 5.151, 11.849], [0.707, 6.842, 11.85], [2.822, 7.485, 11.855], [0.707, 4.507, 11.852], [3.926, 1.207, 12.76], [1.812, 2.792, 12.759], [3.922, 3.452, 12.883], [1.808, 0.547, 12.884], [6.957, 4.199, 14.627], [4.625, 2.705, 14.796], [6.992, 6.772, 13.91], [4.879, 5.215, 13.906], [6.738, 9.293, 14.796], [4.843, 7.791, 14.628], [4.081, 4.071, 16.714], [6.224, 2.733, 16.689], [4.022, 6.611, 16.556], [6.137, 5.389, 16.549], [4.111, 9.268, 16.688], [6.196, 7.927, 16.713], [5.61, 4.004, 18.703], [3.496, 2.672, 18.703], [5.61, 6.668, 18.703], [3.496, 5.336, 18.703], [5.61, 9.333, 18.703], [3.496, 8.0, 18.703], [7.02, 4.004, 20.759], [4.905, 2.672, 20.759], [7.02, 6.668, 20.759], [4.905, 5.336, 20.759], [7.02, 9.333, 20.759], [4.905, 8.0, 20.759]]}, "structure_relaxed_by_DFT": {"cell_angstrom": [[4.228, 0.0, 0.0], [0.0, 7.993, 0.0], [0.0, 0.0, 26.259]], "elements": ["V", "V", "B", "B", "V", "V", "B", "B", "V", "V", "B", "B", "V", "V", "B", "B", "V", "B", "V", "B", "V", "V", "B", "B", "V", "V", "B", "B", "V", "V", "B", "B", "Cu", "Cu", "Cu", "Cu", "Cu", "Cu", "Cu", "Cu", "Cu", "Cu", "Cu", "Cu", "Cu", "Cu", "Cu", "Cu", "Cu", "Cu", "Cu", "Cu", "Cu", "Cu", "Cu", "Cu"], "positions_angstrom": [[0.553, 5.207, 5.536], [2.667, 6.782, 5.536], [0.595, 7.44, 5.5], [2.708, 4.549, 5.5], [1.637, 1.156, 6.544], [3.752, 2.84, 6.545], [1.644, 3.463, 6.384], [3.758, 0.533, 6.384], [2.731, 5.187, 7.592], [0.617, 6.803, 7.592], [2.738, 7.508, 7.57], [0.624, 4.482, 7.57], [3.812, 1.181, 8.627], [1.698, 2.816, 8.627], [3.812, 3.495, 8.627], [1.698, 0.502, 8.627], [0.663, 5.18, 9.705], [0.669, 7.485, 9.703], [2.778, 6.81, 9.705], [2.783, 4.505, 9.703], [1.754, 1.175, 10.736], [3.868, 2.821, 10.736], [1.746, 3.509, 10.724], [3.86, 0.488, 10.724], [2.823, 5.145, 11.824], [0.709, 6.845, 11.824], [2.826, 7.482, 11.85], [0.712, 4.508, 11.85], [3.934, 1.207, 12.733], [1.82, 2.789, 12.732], [3.931, 3.454, 12.873], [1.817, 0.543, 12.873], [6.965, 4.21, 14.569], [4.597, 2.682, 14.75], [7.0, 6.75, 13.913], [4.885, 5.24, 13.914], [6.711, 9.309, 14.75], [4.852, 7.779, 14.569], [4.076, 4.072, 16.641], [6.216, 2.746, 16.611], [4.012, 6.601, 16.476], [6.126, 5.395, 16.474], [4.101, 9.248, 16.611], [6.189, 7.924, 16.642], [5.6, 4.001, 18.614], [3.486, 2.668, 18.614], [5.6, 6.665, 18.614], [3.486, 5.333, 18.614], [5.6, 9.33, 18.614], [3.486, 7.997, 18.614], [7.01, 4.001, 20.67], [4.896, 2.668, 20.67], [7.01, 6.665, 20.67], [4.896, 5.333, 20.67], [7.01, 9.33, 20.67], [4.896, 7.997, 20.67]]}, "run_times": ["search of a film's placings with PET-MAD (56 atoms): 41 s on 16 vCPUs (AMD EPYC).", "r²SCAN+rVV10 relaxation of a slab, 5 runs (24 to 56 atoms): 16 to 194 s each on 16 vCPUs (AMD EPYC, Intel Xeon)."]}